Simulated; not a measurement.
{"formula": "Ca5Co2Sc2O12", "space_group": "C2", "property": "piezoelectric response", "method": {"name": "r²SCAN+U (U = 2.3 eV on Co), from the Berry phases and stresses of strained cells, the Born charges and the vibrations at Γ, at 0 K, with those charges from Berry phases, and with the electronic permittivity in HSE06, in its magnetic order", "program": "dft", "known_error": "In our tests of r²SCAN on three crystals like wurtzite, d₃₃ was 2 to 20% from the measured one, and a soft crystal's coefficients, or those whose electrons' and atoms' parts largely cancel, can be much further off; none of those tests was on a magnet."}, "notes": ["Perturbation theory here doesn't take r²SCAN with spin, so the electronic permittivity, on which k² and g rest in part, is HSE06's. In our tests HSE06's electronic permittivity was 5% below the measured one in MnO, and 7 to 25% below PBEsol+U's in four oxides.", "The coefficients are the independent ones of one domain, in Voigt's notation, with x along a and y in the plane of a and b. e is for a held strain, and d for a free crystal. Both change sign in the inverted crystal.", "The remaining notes are on the crystal's structure and ground state.", "In our tests on oxides, the gap in r²SCAN with a U missed measured ones by 0.5 eV on average, and was about as often too wide as too narrow.", "r²SCAN+U can choose the wrong magnetic order, or give one to a crystal that really has none."], "caution": "The crystal's structure or ground state is in some doubt; see the notes after the results.", "values": {"largest_longitudinal_e_C_per_m2": 0.14, "largest_longitudinal_d_pC_per_N": 0.9, "largest_shear_d_pC_per_N": 2.5, "size_of_hydrostatic_d_pC_per_N": 0.7, "largest_longitudinal_g_mV_m_per_N": 8.7, "largest_thickness_coupling_k2_percent": 0.1, "largest_shear_thickness_coupling_k2_percent": 0.2, "largest_clamped_film_e31f_C_per_m2": 0.16, "largest_harvesting_figure_GPa": 0.18, "e_C_per_m2": {"e14": 0.03, "e16": -0.09, "e21": 0.05, "e22": 0.07, "e23": 0.09, "e25": -0.03, "e34": 0.11, "e36": -0.05}, "d_pC_per_N": {"d14": 0.6, "d16": -1.5, "d21": 0.2, "d22": 0.2, "d23": 0.3, "d25": -0.5, "d34": 2.0, "d36": -1.0}, "elastic_constants_GPa": {"C11": 201, "C12": 70.5, "C13": 90.4, "C22": 190, "C23": 69.7, "C33": 233, "C44": 56.5, "C55": 95.0, "C66": 66.5, "C15": 57.1, "C25": -2.7, "C35": 18.8, "C46": 5.6}}, "structure": {"cell": {"a": 8.918, "b": 9.093, "c": 6.33, "beta": 94.89}, "sites": [["Ca", "2a", 0, 0, 0], ["Ca", "4c", 0.1827, 0.5441, 0.6266], ["Ca", "4c", 0.1896, 0.6835, 0.1394], ["Co", "4c", 0.25, 0.8627, 0.7543], ["Sc", "2a", 0, 0.362, 0], ["Sc", "2b", 0, 0.874, 0.5], ["O", "4c", 0.0646, 0.7667, 0.7968], ["O", "4c", 0.0712, 0.4726, 0.2812], ["O", "4c", 0.1334, 0.0262, 0.6765], ["O", "4c", 0.1393, 0.197, 0.1443], ["O", "4c", 0.2144, 0.8008, 0.4672], ["O", "4c", 0.2251, 0.428, 0.9559]], "relaxed_in": "r²SCAN+U (U = 2.3 eV on Co)", "starting_structure": "a calculated one from the Materials Project"}, "ground_state": {"method": "r²SCAN+U", "program": "dft", "energy_above_hull_meV_per_atom": 71, "magnetic_order": "antiferromagnetic", "kind_of_order_is_decided_in_this_method": false}, "notes_on_the_results": {"notes": ["The longitudinal e is largest in size along (x, y, z) = (−0.09, 0.65, 0.75), at +0.14 C/m². Of that, +0.04 comes from the electrons with the atoms held, and +0.10 from the atoms' shifts, to which the vibration at 517 cm⁻¹ (72% O and 18% Co, by kinetic energy) gives +0.15.", "A plate's most nearly longitudinal thickness vibration has a coupling k² of up to 0.1%, with the plate's normal along (x, y, z) = (−0.14, 0.70, 0.70). Along it, the static permittivity with the cell held is 12.1, and the stiffness against stretching is 194 GPa. A shear thickness vibration's k² is up to 0.2%, with the normal along (x, y, z) = (−0.12, 0.00, 0.99). Its motion is along (x, y, z) = (0.00, 1.00, 0.00), with an e of 0.11 C/m² in size and a stiffness at zero field of 55.4 GPa. The static permittivity along that normal is 12.6.", "In a film that its substrate holds in the plane, the transverse coefficient e₃₁,f, which is the charge on its faces for a stretch in the plane, is up to 0.16 C/m² in size, with the film's normal along (x, y, z) = (0.83, 0.44, 0.33). With that normal, e₃₁,f is +0.16 C/m² for a stretch along (x, y, z) = (−0.55, 0.70, 0.45), against −0.01 for one across that. Of the +0.16, +0.01 comes from the electrons with the atoms held, and +0.15 from the atoms' shifts. The harvesting figure e₃₁,f²/ε is up to 0.18 GPa, with the normal along (x, y, z) = (0.82, 0.49, 0.29), where the film's relative permittivity is 15.7.", "In size, the largest longitudinal d is 0.9 pC/N, along (x, y, z) = (−0.09, 0.60, 0.80). The largest voltage coefficient g of a plate with electrodes on its faces, which is d over the free crystal's permittivity, both along its normal, is 8.7 mV m/N, along (x, y, z) = (−0.12, 0.61, 0.78). The largest shear coefficient of any cut is 2.5 pC/N in size, with the field along (x, y, z) = (0.67, 0.00, 0.74), and the shear in the plane normal to the field. The hydrostatic coefficient, which is the polarisation that an equal pressure on all sides gives, is 0.7 pC/N in size. For a field along the polar axis, in whichever sense gives the larger result, the least of the three principal strain coefficients is 0.0 pC/N. That is no further from zero than its error of 0.8 pC/N, so its sign isn't settled.", "A comparison in PBEsol, with a U of 3.32 eV on Co, on the crystal relaxed again, gave no result. Under a small strain the magnetic atoms' orbitals changed their filling, so the response couldn't be followed. That relaxation, and any run in PBEsol with phonons or Berry phases, count in this record's times, but not in its values.", "The remaining notes are on the crystal's structure and ground state.", "The magnetic order is undecided, since the lowest states are too close to rank with confidence.", "The gap depends on the order: in r²SCAN+U and on the same k-points, another state, with a net moment of 2.0 μB per formula unit, has a gap that is 0.09 eV narrower."]}, "run_times": {"this_property": ["r²SCAN+U finite-difference Γ-point phonons with their ground state (21 atoms, 54 k-points, spin-polarised): 27 min on 16 vCPUs (AMD EPYC).", "r²SCAN+U single point with Berry-phase polarisation, 73 runs (21 atoms, spin-polarised): from 33 s (5×5×5 k-mesh) to 3.1 min (6×6×6 k-mesh) on 16 vCPUs, summing to 77 min.", "HSE06 single point (21 atoms, 16 k-points, spin-polarised): 6.4 min on 16 vCPUs (AMD EPYC).", "HSE06 DFPT permittivity and Born charges with their ground state (21 atoms, 16 k-points, further k-points of its own for the field's response, spin-polarised): 13 min on 32 vCPUs (Intel Xeon).", "PBEsol+U single point, 4 runs (21 atoms, spin-polarised): from 18 s (24 k-points, light settings) to 35 s (36 k-points) on 4 vCPUs (AMD EPYC), summing to 97 s.", "PBEsol+U single point (21 atoms, 144 k-points, spin-polarised): 42 s on 16 vCPUs (AMD EPYC).", "PBEsol+U search for the lowest filling of the orbitals, 2 runs (21 atoms, 12 k-points, spin-polarised, light settings): 27 to 79 s each on 4 vCPUs (Intel Xeon).", "PBEsol+U relaxation (21 atoms, 36 k-points, spin-polarised, 5 steps): 23 s on 16 vCPUs (AMD EPYC).", "PBEsol+U single point with band energies, 2 runs (21 atoms, 144 k-points, spin-polarised): 36 s (bands at 30 k-points) and 71 s (bands at 170 k-points) on 16 vCPUs (AMD EPYC).", "PBEsol+U DFPT Γ-point phonons, permittivity and Born charges with their ground state (21 atoms, 96 k-points, 384-point k-mesh for the field's response in a reduced basis, spin-polarised): 2.0 h on 32 vCPUs (Intel Xeon).", "PBEsol+U single point with Berry-phase polarisation, 9 runs (21 atoms, 6×6×6 k-mesh, spin-polarised): 36 s to 2.5 min each on 16 vCPUs, summing to 12 min.", "Together these used 105 vCPU-hours."]}}